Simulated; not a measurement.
{"formula": "Hf10NbAlSb4", "space_group": "I422", "property": "Bader charges", "method": {"name": "r²SCAN, with Bader's analysis of the density", "program": "our DFT code", "known_error": "In our tests on over 100 crystals, our DFT code's and VASP's mean charges of an element differed by 0.01 e in the median, and by about 0.3 e at most, in perchlorates, where our DFT code's match a calculation with all the electrons."}, "notes": ["Sites are numbered by element in the order of the structure's list, and are given only where an element's atoms differ by 0.05 e or more.", "A Bader charge is not an oxidation state: in a salt it's usually smaller, and in an alloy it also counts how the atoms share the space.", "Our own script averages the atoms' charges, and gives any maximum of the density on a bond between two like atoms of a non-metal or metalloid to those atoms.", "Electrons between the atoms, as in an electride, count as an atom's unless the density has a maximum there.", "The values leave out spin–orbit coupling."], "structure": {"cell": {"a": 11.037, "c": 5.581}, "sites": [["Hf", "4c", 0, 0.5, 0], ["Hf", "16k", 0.0759, 0.2149, 0.244], ["Nb", "2a", 0, 0, 0], ["Al", "2b", 0, 0, 0.5], ["Sb", "8j", 0.1634, 0.6634, 0.25]], "relaxed_in": "r²SCAN", "starting_structure": "a calculated one, made by putting other elements into a structure from the Materials Project or the Crystallography Open Database and relaxing it with the learned potential PET-OMat"}, "values": {"mean_charges_e": {"Hf": 0.92, "Nb": -1.37, "Al": -1.1, "Sb": -1.67}, "charges_of_unlike_sites_e": {"Hf1": 0.8, "Hf2": 0.95}, "mean_basin_volumes_Å3": {"Hf": 17.9, "Nb": 23.8, "Al": 20.2, "Sb": 29.4}}, "ground_state": {"method": "r²SCAN", "program": "our DFT code", "energy_above_hull_meV_per_atom": 50, "magnetic_order": "none"}, "run_times": {"this_property": ["Our DFT code, r²SCAN single point with Bader charges (16 atoms, 320 k-points): 76 s on 16 vCPUs (Intel Xeon)."]}}